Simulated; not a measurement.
{"formula": "ZrNb2AlB8", "space_group": "P6/mmm", "property": "relaxed structure and formation energy", "method": {"name": "r²SCAN", "program": "dft", "known_error": "On alloys and other crystals with few anions or none in our tests, it missed measured formation enthalpies by 0.05 eV per atom and volumes by 1.5% on average. Its competing phases and elements may have used any of our builds. Put on one zero, their energies agreed within 0.13 meV per atom in nine of ten, but about one magnetic run in fifty ended in another state."}, "notes": ["A learned potential took the relaxation's first steps, and DFT finished it. No distortion of lower symmetry was looked for, except any that an order of spins or orbitals brings, so the crystal may be unstable against one.", "The hull is built from a list of measured and predicted phases of these elements, in the same method. Most of those were relaxed by a learned potential and then loosely by DFT, which in a few left the potential's cell as it was.", "In our tests the cohesive energies of 22 transition metals missed by 0.4 eV per atom on average, and a compound carries its elements' errors in proportion.", "The states at the Fermi level are averaged over about 0.1 eV.", "A label such as B1 counts that element's sites, in the structure's order.", "Our list of phases has no other structure of this formula, so none was compared."], "values": {"formation_energy_eV_per_atom": -0.643, "energy_above_hull_meV_per_atom": 39, "cohesive_energy_eV_per_atom": 6.62, "band_gap_eV": 0.0, "states_at_fermi_level_per_eV_per_atom": 0.22, "unenhanced_sommerfeld_coefficient_mJ_per_K2_per_mol_of_atoms": 0.52, "density_g_per_cm3": 5.79, "volume_Å3_per_atom": 9.33, "magnetic_order": "none", "dimensions_of_bonding": 3, "is_polar": false, "nearest_neighbours_Å": {"B–B": 1.77, "Al–B": 2.4, "Nb–B": 2.43, "Zr–B": 2.53}, "neighbours": {"Zr": "12 B at 2.53 Å, 6 Zr at 3.06 Å and 2 Nb at 3.48 Å", "Nb": "12 B (6 at 2.43 and 6 at 2.52 Å), 6 Nb at 3.06 Å, 1 Al at 3.42 Å and 1 Zr at 3.48 Å", "Al": "12 B at 2.40 Å", "B1": "3 B at 1.77 Å, 3 Nb at 2.43 Å and 3 Zr at 2.53 Å", "B2": "3 B at 1.77 Å, 3 Al at 2.40 Å and 3 Nb at 2.52 Å"}, "shortest_distances_of_other_pairs_Å": {"Al–Al": 3.06}, "lowest_mixture_of_other_formulas": [{"formula": "Nb5B12", "space_group": "R-3m", "share_of_atoms": 0.567, "formation_energy_eV_per_atom": -0.719, "structure_is_from": "our own calculations"}, {"formula": "ZrB2", "space_group": "P6/mmm", "share_of_atoms": 0.25, "formation_energy_eV_per_atom": -1.063, "structure_is_from": "the Materials Project"}, {"formula": "Al23B50", "space_group": "P-1", "share_of_atoms": 0.146, "formation_energy_eV_per_atom": -0.065, "structure_is_from": "the Materials Project"}, {"formula": "Al", "share_of_atoms": 0.037}], "energy_above_that_mixture_meV_per_atom": 39}, "structure": {"cell": {"a": 3.061, "c": 13.798}, "sites": [["Zr", "1a", 0, 0, 0], ["Nb", "2e", 0, 0, 0.252], ["Al", "1b", 0, 0, 0.5], ["B", "4h", "1/3", "2/3", 0.1313], ["B", "4h", "1/3", "2/3", 0.3824]], "relaxed_in": "r²SCAN", "before_relaxation": {"source": "a calculated one, made by putting other elements into a structure from the Materials Project or the Crystallography Open Database and relaxing it with the learned potential PET-OMat", "space_group": "P6/mmm", "cell": {"a": 3.085, "c": 13.642}, "sites": [["Zr", "1a", 0, 0, 0], ["Nb", "2e", 0, 0, 0.2541], ["Al", "1b", 0, 0, 0.5], ["B", "4h", "1/3", "2/3", 0.1309], ["B", "4h", "1/3", "2/3", 0.3824]]}}, "notes_on_the_results": {"notes": ["The formation energy is relative to ω-Zr (lower in r²SCAN than its usual form), bcc Nb, fcc Al and α-rhombohedral B.", "No moments survive from a start with parallel spins."]}, "run_times": {"relaxation_and_ground_state": ["The learned potential PET-MAD, first guess at the structure, which DFT may not use (12 atoms): 15 s on 4 vCPUs (Intel Xeon).", "r²SCAN single point, 4 runs (12 atoms): from 7 s (432 k-points, light settings) to 13 s (1,024 k-points) on 4 vCPUs (AMD EPYC), summing to 39 s.", "r²SCAN relaxation (12 atoms, 432 k-points, 7 steps): 6 s on 16 vCPUs (AMD EPYC).", "r²SCAN single point with band energies (12 atoms, 507 k-points, bands at 164 k-points): 7 s on 16 vCPUs (AMD EPYC).", "Together these used 7.1 vCPU-minutes."]}}